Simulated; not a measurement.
{"formula": "ThPd2Si2", "space_group": "I4/mmm", "property": "electron–phonon coupling and superconductivity", "method": {"name": "Harmonic phonons and their coupling to the electrons by linear response in r²SCAN, without spin–orbit coupling, and then the isotropic Eliashberg equations, with an assumed μ* of 0.13, the conventional value (arXiv:cond-mat/9604124), which we take at the phonons' root mean square energy", "program": "dft", "known_error": "In our tests on 39 superconductors it gave 0.3 to 5.5 times the measured transition temperature, and typically 1.3 times, on 20 its λ was typically 1.5 times the value inferred from experiment, and a few metals that hardly superconduct, or don't, got transitions of up to 12 K."}, "notes": ["The mesh of phonons stands for a supercell 12 Å wide. The electrons' smearing of 0.4 eV, with which the phonons were calculated, can hide a weak charge-density wave. For the sums over the Fermi surface, the phonons and their coupling were interpolated onto a much denser mesh.", "Spin fluctuations are left out, and if they are strong here they would lower the transition, or remove it. Spin–orbit coupling is left out, which may matter with Th.", "A transition temperature of zero means that none was found down to 0.1 K.", "Our own script gets the gap at 0 K, which is Δ and not 2Δ, from the isotropic transition by Mitrović's fit, the coherence length from that gap, and the penetration depth from λ and the plasma energy, as means over directions for a crystal without defects."], "caution": "Some of these results are doubtful; see the notes after them.", "structure": {"cell": {"a": 4.224, "c": 10.006}, "sites": [["Th", "2a", 0, 0, 0], ["Pd", "4d", 0, 0.5, 0.25], ["Si", "4e", 0, 0, 0.3815]], "relaxed_in": "r²SCAN", "starting_structure": "a calculated one from the Materials Project"}, "values": {"electron_phonon_coupling_lambda": 0.4, "lambda_by_the_element_that_moves": {"Th": 0.1, "Pd": 0.19, "Si": 0.1}, "three_lowest_branches_share_of_lambda_percent": 30, "most_strongly_coupled_share_of_the_zone_that_gives_half_of_lambda_percent": 43, "superconducting_temperature_K": 0.27, "superconducting_temperature_at_other_mu_star_K": {"0.10": 0.64, "0.16": 0}, "superconducting_temperature_anisotropic_K": 0.39, "superconducting_temperature_by_mcmillans_formula_K": 0.32, "superconducting_temperature_by_allen_and_dynes_formula_K": 0.32, "superconducting_gap_meV": 0.042, "london_penetration_depth_nm": 47, "coherence_length_nm": 2200, "sommerfeld_coefficient_with_phonon_enhancement_mJ_per_K2_per_mol_of_formula_units": 7.0, "states_of_both_spins_at_fermi_level_per_eV_per_atom": 0.43, "plasma_energy_eV": 4.9, "root_mean_square_fermi_speed_1e6_m_per_s": 0.63, "coupling_weighted_logarithmic_mean_phonon_energy_meV": 15, "coupling_weighted_root_mean_square_phonon_energy_meV": 21, "lambda_times_mean_square_phonon_energy_meV2": 180, "phonon_energy_below_which_half_of_lambda_lies_meV": 12, "highest_phonon_energy_meV": 51}, "ground_state": {"method": "r²SCAN", "program": "dft", "energy_above_hull_meV_per_atom": 0, "magnetic_order": "none"}, "notes_on_the_results": {"notes": ["The anisotropic transition temperature is from equations that let the gap vary over the Fermi surface, and follow the density of states away from the Fermi level. At a quarter of that temperature, the middle 90% of the states at the Fermi level have gaps of 0.030 to 0.078 meV, a spread of 90% of their mean. With a transition under 1 K, that spread is unsure, and isn't among the values.", "With an eighth of the points on the mesh for the Fermi surface, λ comes out within 1%, and the transition within 0.1 K. The full mesh's density of states is within 3% of the converged one. The phonons' own mesh wasn't refined. At q = (0.5, 0, 0.5) in the reciprocal axes of the cell that is given, where a distortion would double the primitive cell, the phonons are merely interpolated, so an instability there could be missed.", "The remaining notes are on the crystal's structure and ground state.", "Learned potentials relaxed some other structures of this formula and put them higher, and DFT didn't calculate them, so one may still be lower."]}, "run_times": {"this_property": ["r²SCAN single point, 2 runs (5 atoms): 6 s (128 k-points) and 10 s (972 k-points) on 4 vCPUs (Intel Xeon).", "r²SCAN relaxation (5 atoms, 512 k-points, 3 steps): 21 s on 4 vCPUs (Intel Xeon).", "r²SCAN DFPT electron–phonon coupling with its ground state, Boltzmann resistivity and Eliashberg equations (5 atoms, 432 k-points, 16-point q-mesh, 8,192-point fine k- and q-mesh): 1.8 h on 16 vCPUs (Intel Xeon).", "Together these used 29 vCPU-hours."]}}